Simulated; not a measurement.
{"formula": "Ba2SrO3", "space_group": "P-3m1", "property": "lattice thermal conductivity", "of": {"temperature_K": 300}, "method": {"name": "the phonons' Boltzmann equation with three-phonon, four-phonon and isotope scattering, and wave-like tunnelling between branches, on forces from r²SCAN", "program": "The DFT code, phono3py 4.13 and FourPhonon 1.3, with our own scripts for the force constants", "known_error": "In our test of r²SCAN near 300 K on 7 crystals with such strongly damped phonons, it was typically a factor of 1.4 from the measured value, and mostly too low."}, "notes": ["Ba and Sr are ordered here on sites with like surroundings, over which a real sample may mix them at random. The conductivity is the ordered model's. Scattering by disorder is left out, so the disordered alloy's may be several times lower, above all where it mixes unlike masses.", "The conductivity is a mean over directions, for the perfect lattice as it is at 0 K, whether or not that survives to this temperature.", "The force constants were fitted to the forces in 124 randomly displaced supercells, with Born charges found by perturbation theory with r²SCAN.", "The strongest bonds set the cubic forces' share, which says little of a loosely held atom.", "The carriers' medians are weighted by the heat that each mode carries, and that of the free path needn't be the product of the other two. These medians follow whichever modes still carry the heat, so more scattering can raise them.", "Branches are counted from the lowest at each wavevector.", "The phonons' mesh has 2,023 wavevectors, and a listed mode's share of the heat is that of all its equivalent wavevectors together. The modes nearest Γ also stand for the longer waves that the mesh misses, so their shares, and those of the lowest frequencies, depend on the mesh.", "Tunnelling between branches is in the conductivity, and is left out of the shares of the heat and of the medians.", "The grains' walls are taken to scatter every phonon. The values by axis within one grain have the bulk crystal's tunnelling.", "Wavevectors q are in the reciprocal axes of the conventional cell.", "The remaining notes are on the crystal's structure and ground state.", "The gap in r²SCAN is typically 20 to 30% too narrow, by our tests."], "caution": "Some of these results are doubtful; see the notes after them.", "structure": {"cell": {"a": 3.822, "c": 9.419}, "sites": [["Ba", "2d", "1/3", "2/3", 0.3265], ["Sr", "1a", 0, 0, 0], ["O", "1b", 0, 0, 0.5], ["O", "2d", "1/3", "2/3", 0.8467]], "relaxed_in": "r²SCAN", "starting_structure": "a calculated one from the Open Quantum Materials Database"}, "values": {"conductivity_W_per_m_K": 3.0, "conductivity_by_axis_W_per_m_K": {"a": 3.0, "b": 3.0, "c": 3.0}, "isotopically_pure_conductivity_W_per_m_K": 3.0, "conductivity_in_100_nm_grains_W_per_m_K": 2.4, "conductivity_by_axis_within_one_100_nm_grain_W_per_m_K": {"a": 2.5, "b": 2.5, "c": 2.2}, "frequency_below_which_heat_is_carried_in_100_nm_grains_cm-1": {"50%": 79, "90%": 333}, "percent_of_heat_by_the_lowest_three_branches_in_100_nm_grains": 45, "lattice_thermal_diffusivity_mm2_per_s": 1.5, "isochoric_heat_capacity_MJ_per_m3_K": 1.94, "heat_carriers": {"median_free_path_nm": 8.6, "median_speed_km_per_s": 2.3, "median_lifetime_ps": 3.8, "percent_of_heat_capacity_that_carries_half_the_heat": 2.6}, "frequency_below_which_heat_is_carried_cm-1": {"50%": 64, "90%": 313}, "percent_of_heat_by_frequency_cm-1": {"0 to 50": 39, "50 to 100": 33, "100 to 150": 11, "150 to 200": 3, "200 to 250": 2, "250 to 300": 1, "300 to 350": 5, "350 to 400": 5, "over 400": 1}, "percent_of_heat_by_branch": {"1": 16, "2": 20, "3": 20, "4": 10, "5": 4, "6": 6, "7 to 18": 24}, "modes_that_carry_the_most_heat": [{"branch": 3, "at": "q = (1/17, 0, 0)", "equivalent_wavevectors": 6, "frequency_cm-1": 28, "speed_km_per_s": 4.7, "lifetime_ps": 26, "percent_of_heat": 4.2}, {"branch": 1, "at": "q = (1/17, 0, 1/7)", "equivalent_wavevectors": 6, "frequency_cm-1": 19, "speed_km_per_s": 2.4, "lifetime_ps": 110, "percent_of_heat": 3.9}, {"branch": 3, "at": "q = (0, 0, 1/7)", "equivalent_wavevectors": 2, "frequency_cm-1": 24, "speed_km_per_s": 4.8, "lifetime_ps": 65, "percent_of_heat": 3.3}, {"branch": 2, "at": "q = (1/17, 0, 1/7)", "equivalent_wavevectors": 6, "frequency_cm-1": 20, "speed_km_per_s": 2.5, "lifetime_ps": 84, "percent_of_heat": 3.1}, {"branch": 3, "at": "q = (0, 1/17, 1/7)", "equivalent_wavevectors": 6, "frequency_cm-1": 37, "speed_km_per_s": 4.6, "lifetime_ps": 20, "percent_of_heat": 2.6}, {"branch": 1, "at": "q = (0, 1/17, 1/7)", "equivalent_wavevectors": 6, "frequency_cm-1": 20, "speed_km_per_s": 2.6, "lifetime_ps": 34, "percent_of_heat": 1.3}, {"branch": 3, "at": "q = (1/17, 0, 1/7)", "equivalent_wavevectors": 6, "frequency_cm-1": 38, "speed_km_per_s": 4.7, "lifetime_ps": 9.4, "percent_of_heat": 1.2}, {"branch": 1, "at": "q = (1/17, 0, 0)", "equivalent_wavevectors": 6, "frequency_cm-1": 16, "speed_km_per_s": 2.5, "lifetime_ps": 25, "percent_of_heat": 1.2}], "heat_capacity_weighted_anharmonic_linewidth_percent_of_frequency": 6.1, "cubic_forces_at_classical_thermal_displacements_percent_of_harmonic": 17, "four_phonon_percent_of_heat_carrying_phonons_scattering": 12, "tunnelling_percent_of_conductivity": 10}, "ground_state": {"method": "r²SCAN", "program": "dft", "energy_above_hull_meV_per_atom": 21, "magnetic_order": "none"}, "notes_on_the_results": {"notes": ["The conductivity would be 14% higher without four-phonon scattering, and 1% lower in the relaxation-time approximation.", "Our own correction for the longest sound waves, which phono3py's mesh samples poorly, gives 8% of the conductivity.", "Tunnelling isn't calculated again for the mean values without four-phonon scattering, with one isotope of each element and in grains, but is held at 0.30 W/(m K).", "By the fitted force constants, the lowest optical mode at Γ is 57 cm⁻¹, moving the atoms mostly perpendicular to c, with 100% of its kinetic energy on Ba; and the lowest mode of the waves that double the cell, at A, is 39 cm⁻¹, moving the atoms mostly perpendicular to c, with 97% of its kinetic energy on Ba. Under 40 cm⁻¹ the fit can be off by tens of cm⁻¹, and can hide a weak instability.", "At 300 K its phonons are strongly damped. Heat then also shifts their frequencies, which is left out, and can change the value by a third or more.", "A separate calculation of its harmonic spectrum, by frozen waves, found no imaginary mode at its own wavevectors."]}, "run_times": {"this_property": ["Drawing of randomly displaced supercells: 1 s on 4 vCPUs (Intel Xeon).", "r²SCAN single point, 128 runs: from 6 s (18 atoms, 2×2×2 k-mesh) to 22 s (30 atoms, 8 k-points) on 4 vCPUs (AMD EPYC), summing to 28 min.", "r²SCAN DFPT permittivity and Born charges with their ground state (6 atoms, 144 k-points, further k-points of its own for the field's response): 22 s on 4 vCPUs (AMD EPYC).", "phono3py and FourPhonon, phonon Boltzmann transport with three-phonon scattering and randomly sampled four-phonon processes, after a fit of force constants to given forces (6 atoms, 2,023 three-phonon q-points): 2.4 min on 16 vCPUs (AMD EPYC).", "Together these used 2.5 vCPU-hours."]}}